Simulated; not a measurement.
{"step": "HCOOH* → COOH* + H*", "covered_by": "CO*, 6 in the cell, or 5.9 a nm²", "face": "Ru(0001)", "about": "Part of a network of reactions for the thermal atomic layer deposition of Ru on itself. The slab was cut from the crystal at rev-vdW-DF2's lattice (a = 2.711, c = 4.276 Å), and is 6.4 Å thick, with its lowest 50% of atoms held. In rev-vdW-DF2's tests of this slab with Cl, CO and an adatom, a finer k-mesh than the energies' moved an energy of adsorption by up to 0.01 eV (0.5%), a wider cell (where the site was the same) by 0.01 eV (0.6%), and more held layers by 0.07 eV (3.3%), where the percentages are of those energies' mean size.", "method": "Plane-wave PAW DFT in our DFT code. rev-vdW-DF2 made the structures and vibrations, from starts that learned potentials proposed, and r²SCAN+rVV10, optB88-vdW and RPBE are single points on those structures. optB88-vdW is close kin to rev-vdW-DF2, so their agreement shows little. RPBE has no dispersion, so it binds large fragments too weakly, to the slab and to each other. A star marks what is adsorbed. Energies are electronic, with no zero-point energy unless they say so. PET-MAD ran with D3 dispersion. The slab is Ru64, with its lowest 32 atoms held, in a cell of 1.02 nm² by 22.5 Å, with a dipole correction. Its k-mesh is 2×2 shifted for structures and 3×3 shifted for energies, which are extrapolated from a Gaussian smearing of 0.2 eV. Each energy had a search for lower electronic states. rev-vdW-DF2's also tested for a magnet, and the other methods have spin only where it found one. In a bond or a structure the slab's atoms are marked (s) and the layer's (l), and z is from the slab's highest atom under the layer alone. Atoms count as bonded within 1.22 times the sum of their covalent radii plus 0.1 Å, and hollows of different stacking aren't told apart. Wavenumbers are with the slab held still, so by the reduced mass the stretch of a bond to one of its atoms is too low, by up to about half where that atom is much the lighter. The layer is held still too, so the stretch of a heavy atom's bond to one of its light atoms can be several times too low. The layer's copies are spectators, and whatever the equation names is added to them. Every structure has that same count, which stay whole on the slab but are arranged anew, and its energy is taken against the layer alone, as its own search arranged it, which needn't be the lowest way. What is added can squeeze the spectators into the rest of a small cell, which can cost more than on a wide face at this coverage. Only a metal atom that is added, bare or in a complex, may bond to spectators, and not if one of its ligands is their like. Any other bond to one counts as another species, and so as another step. Whether such a layer would form, or last at a process's temperature, isn't tested here. Each reactant and product is at its lowest found, in a cell of its own with the whole layer.", "the_layer_alone_in_rev-vdW-DF2": {"copies_by_their_bonds": {"C to 1 Ru": 6}}, "search": "The learned potential PET-MAD began 18 scans and 40 guesses with the bonds half made, tried tops in 64 further arrangements of the spectators, and refined the lowest. DFT tried 3 of its lowest paths, and a lower one may exist. Moves between sites, of the spectators too, are taken to be faster than the step.", "known_errors": ["Against 15 barriers of small molecules on Ru, Rh, Ir and NiAl, derived from measurements (three are those of functionals that match molecular beams, one of them RPBE), the mean absolute error was 0.41 eV (46% of the mean size) in rev-vdW-DF2, 0.50 (55%) in r²SCAN+rVV10, 0.35 (39%) in optB88-vdW and 0.16 (18%) in RPBE. On average rev-vdW-DF2 put the 7 from the gas 0.56 eV (77%) too low, the 5 splittings on the surface 0.29 eV (31%) too low and the 3 recombinations 0.28 eV (22%) too high. In rev-vdW-DF2, 29 differences between them of over 0.2 eV (0.87 on average) were 58% off, and 86% had the right sign. So rev-vdW-DF2 missed our pass mark (0.2 eV and 25%, with differences under 50% off and 85% right in sign). RPBE met it. Trends between faces are barely tested. No measured case had a halogen, a precursor or a large ligand, or was on Mo or a silicide.", "That check is of clean faces. Among spectators only two values were checked, water's binding among O on Ru and CO's barrier to burning among O on Rh (with 0.44 of a layer, against the measured 0.5), and the mean absolute error was 0.18 eV (20% of the mean size) in rev-vdW-DF2, 0.33 (37%) in r²SCAN+rVV10, 0.18 (21%) in optB88-vdW and 0.27 (30%) in RPBE. These are too few for a pass.", "A lower arrangement may exist. A fragment that is no step's reactant has seldom had such a start.", "Of 161 random states and tops on covered faces, a search twice as long from another seed found one lower by over 0.1 eV for 29 (18%), by 1.12 eV at most, and only a higher one for 25. It found one for 1 of the 2 that had none.", "In 14 random cases with no spin in the narrower cells, VASP's r²SCAN+rVV10 gave the saddles' heights over their two ends within 0.008 eV of this program's on average (1.0% of their mean size), and 0.04 eV at worst."], "outcome": "The top is a saddle that was converged on DFT's forces, with a negative curvature along its mode. DFT relaxations from its two sides gave the structures before and after it. Those could stop at 0.05 eV/Å, so either may be a shelf and no true minimum.", "top_above_the_reactants_eV": {"covered": {"rev-vdW-DF2": 0.55, "r²SCAN+rVV10": 0.35, "optB88-vdW": 0.52, "RPBE": 0.4, "range": "0.20 eV, 44% of their mean size (0.20 eV without RPBE)"}, "clean": {"rev-vdW-DF2": 0.22, "r²SCAN+rVV10": 0.06, "optB88-vdW": 0.34, "RPBE": 0.55}}, "top_above_the_free_molecule_eV": {"covered": {"rev-vdW-DF2": -0.49, "r²SCAN+rVV10": -0.84, "optB88-vdW": -0.41, "RPBE": 0.77, "range": "1.61 eV, 257% of their mean size (0.43 eV without RPBE)", "signs": "differ, but only by RPBE's"}, "clean": {"rev-vdW-DF2": -0.62, "r²SCAN+rVV10": -0.96, "optB88-vdW": -0.52, "RPBE": 0.36}}, "top_above_the_products_eV": {"covered": {"rev-vdW-DF2": 1.2, "r²SCAN+rVV10": 1.02, "optB88-vdW": 1.06, "RPBE": 1.01, "range": "0.19 eV, 18% of their mean size (0.18 eV without RPBE)"}, "clean": {"rev-vdW-DF2": 0.96, "r²SCAN+rVV10": 0.91, "optB88-vdW": 0.98, "RPBE": 1.09}}, "reaction_energy_eV": {"covered": {"rev-vdW-DF2": -0.64, "r²SCAN+rVV10": -0.67, "optB88-vdW": -0.54, "RPBE": -0.61, "range": "0.13 eV, 21% of their mean size (0.13 eV without RPBE)", "signs": "agree"}, "clean": {"rev-vdW-DF2": -0.73, "r²SCAN+rVV10": -0.86, "optB88-vdW": -0.64, "RPBE": -0.55}}, "rise_of_the_top_from_the_clean_face_eV": {"rev-vdW-DF2": 0.12, "r²SCAN+rVV10": 0.12, "optB88-vdW": 0.11, "RPBE": 0.4, "range": "0.29 eV, 155% of their mean size (0.01 eV without RPBE)", "signs": "agree"}, "rates": {"about": "By transition-state theory, at kT/h over the highest in free energy of the top and the two sides, with no tunnelling, diffusion or count of equivalent paths. Where two fragments meet, a constant is per site, and is to be multiplied by both coverages. The adsorbate's atoms vibrate harmonically on a rigid slab, with imaginary modes and those under 50 cm⁻¹ raised to that, which understates the entropy of what is loosely bound. They leave out the layer's own vibrations and the entropy of its arrangements.", "°C": [200, 300, 400], "forward": {"rev-vdW-DF2_zero_point_change_to_the_top_eV": -0.16, "rev-vdW-DF2_prefactor_over_the_top_at_300_°C_per_s": "4.1e+12", "log10_rate_constant_per_s": {"rev-vdW-DF2": [8.3, 9.1, 9.7], "r²SCAN+rVV10": [10.5, 10.9, 11.2], "optB88-vdW": [8.6, 9.4, 9.9], "RPBE": [10.0, 10.5, 10.9], "range": [2.2, 1.8, 1.5], "range_without_RPBE": [2.2, 1.8, 1.5]}}, "backward": {"rev-vdW-DF2_zero_point_change_to_the_top_eV": -0.03, "rev-vdW-DF2_prefactor_over_the_top_at_300_°C_per_s": "8.7e+12", "log10_rate_constant_per_s": {"rev-vdW-DF2": [0.5, 2.7, 4.3], "r²SCAN+rVV10": [2.3, 4.2, 5.5], "optB88-vdW": [1.9, 3.9, 5.3], "RPBE": [2.5, 4.3, 5.7], "range": [2.0, 1.6, 1.4], "range_without_RPBE": [1.8, 1.5, 1.2]}}, "from_the_gas": {"about": "Of an ideal gas that is trapped at every collision, and then either leaves or takes this step, on 15 sites a nm². It assumes a free way to where the path begins, which may be a ready hole in the layer, so the real chance may be orders of magnitude lower.", "collisions_per_site_and_s_at_10_Pa": [12000.0, 11000.0, 10000.0], "log10_chance_per_collision_if_the_way_in_is_free": {"rev-vdW-DF2": [0.0, -0.1, -0.3], "r²SCAN+rVV10": [0.0, 0.0, 0.0], "optB88-vdW": [-0.1, -0.4, -0.7], "RPBE": [-11.8, -10.5, -9.5], "range": [11.8, 10.5, 9.5], "range_without_RPBE": [0.1, 0.4, 0.7]}}}, "in_rev-vdW-DF2": {"apart": {"HCOOH*": "O to 1 Ru (×2)", "H*": "H to 3 Ru", "COOH*": "O to 1 Ru; C to 1 Ru"}, "along_the_path": {"before": {"eV_against_the_top_on_the_structures_mesh": -0.03, "parting_C2–H3_Å": 1.18, "bonded": "O to 1 Ru (×2); C to 2 Ru; H to 1 Ru"}, "top": {"eV_against_the_top_on_the_structures_mesh": 0.0, "parting_C2–H3_Å": 1.4, "bonded": "O to 1 Ru; C to 2 Ru; H to 1 Ru"}, "after": {"eV_against_the_top_on_the_structures_mesh": -0.73, "parting_C2–H3_Å": 2.35, "bonded": "O to 1 Ru; C to 1 Ru; H to 3 Ru"}}, "at_the_top": {"bonds_to_the_slab_Å": {"O1–Ru(s)": [2.18], "C2–Ru(s)": [2.07, 2.37], "H3–Ru(s)": [1.72]}, "own_bonds_Å": {"O1–C2": 1.27, "C2–H3": 1.4, "C2–O4": 1.4, "O4–H5": 0.99}, "bader_charge_e": -0.45, "bader_charges_e": {"O1": -1.07, "C2": 1.07, "H3": -0.0, "O4": -1.04, "H5": 0.59}, "work_function_eV": {"the_layer_alone": 6.17, "with_it": 5.9}, "wavenumbers_cm-1": "450i 113 136 199 251 311 546 655 691 728 927 1190 1351 1717 3461", "to_the_nearest_spectators_Å": ["H5–O(l) 2.38", "O4–C(l) 2.90", "H3–C(l) 2.93"], "structure_Å": "O1 0.00 0.00 1.99; C2 -1.11 0.49 1.61; H3 -1.22 1.89 1.71; O4 -2.26 -0.04 2.20; H5 -1.97 -0.77 2.81; Ru(s) 0.11 -0.60 -0.10; Ru(s) -1.29 1.78 0.00; O(l) -0.94 -2.91 2.99; C(l) -4.51 1.76 1.81; C(l) -2.67 4.43 1.86"}}, "notes": ["In RPBE the reactant lies above the free molecule at this structure, so barriers and rates from that state mean little there."], "doubts": ["The barrier to getting through the layer from the gas has no estimate here, and may be what limits this step."], "run_times": ["a search for a fragment's layers with the learned potential PET-MAD (104 atoms): 2,716 s on 16 vCPUs (AMD EPYC).", "anneals by molecular dynamics, and relaxations with a learned potential, and not DFT (76 atoms): 101 s on one shared H100.", "relaxations with a learned potential, and not DFT (76 atoms): 2 s on one shared H100.", "rev-vdW-DF2 relaxation of a slab in our DFT code, 4 runs (76 atoms): 64 to 133 s each on 16 vCPUs (AMD EPYC).", "rev-vdW-DF2 single point on a slab in our DFT code, with a search for lower electronic states, 3 runs (76 to 81 atoms): 46 to 320 s each on 16 vCPUs (AMD EPYC).", "a search for a fragment's poses with the learned potential PET-MAD (69 atoms): 489 s on 16 vCPUs (AMD EPYC).", "a search for a step's saddles with the learned potential PET-MAD, 2 runs (69 to 81 atoms): 1,290 to 2,677 s each on 16 vCPUs (AMD EPYC).", "a search for a fragment's poses among spectators with the learned potential PET-MAD (81 atoms): 344 s on 16 vCPUs (AMD EPYC).", "rev-vdW-DF2 search for a saddle and its ends in our DFT code, with the learned potential PET-MAD choosing the steps (81 atoms): 2,135 s on 16 vCPUs (Intel Xeon).", "r²SCAN+rVV10 single point on a slab in our DFT code, with a search for lower electronic states, 2 runs (76 to 81 atoms): 111 to 151 s each on 16 vCPUs (AMD EPYC).", "optB88-vdW single point on a slab in our DFT code, with a search for lower electronic states, 2 runs (76 to 81 atoms): 48 to 63 s each on 16 vCPUs (AMD EPYC).", "RPBE single point on a slab in our DFT code, with a search for lower electronic states, 2 runs (76 to 81 atoms): 41 to 66 s each on 16 vCPUs (AMD EPYC, Intel Xeon).", "rev-vdW-DF2 force constants of an adsorbate by finite differences in our DFT code (81 atoms): 565 s on 16 vCPUs (AMD EPYC)."]}